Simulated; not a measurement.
{"formula": "Mo5Cr3", "space_group": "Cmmm", "property": "magnetic moments under pressure", "method": {"name": "r²SCAN, from cells of slightly less and more volume with the shape and atoms relaxed, at 0 K", "program": "dft", "known_error": "In our tests of r²SCAN on three strongly magnetic metals, the net moment's fall with pressure was within 12% of the measured one in two of them, but three times too small in YFe₂, and in 29 crystals whose d ln m/d ln V was 1 or more, another meta-GGA found no magnetic order in half, and typically differed by a factor of two in the rest."}, "notes": ["r²SCAN can give V, Cr or Mn moments that are too large, or that the real metal lacks, and may then make it far too soft. In one test, on ten metals in which a third or more of the atoms were of those elements and had at least 1 μB, three bulk moduli were 24 to 43% below the measured ones, and the rest within 18%.", "The remaining notes are on the crystal's structure and ground state.", "r²SCAN puts the magnetic metals Cr, Fe and Co too low in energy beside many of their compounds, so one that has been made can seem unstable, most of all where that element is among its competing phases.", "r²SCAN can give a metal moments that are too large, or that the real one lacks, and can choose the wrong order."], "structure": {"cell": {"a": 6.113, "b": 8.643, "c": 4.314}, "sites": [["Mo", "2a", 0, 0, 0], ["Mo", "4e", 0.25, 0.25, 0], ["Mo", "4h", 0.2545, 0, 0.5], ["Cr", "2b", 0.5, 0, 0], ["Cr", "4j", 0, 0.253, 0.5]], "relaxed_in": "r²SCAN", "starting_structure": "a calculated one from the Alexandria database"}, "values": {"log_moment_slope_with_log_volume": 8.2, "hydrostatic_bulk_modulus_GPa": 222}, "ground_state": {"method": "r²SCAN", "program": "dft", "energy_above_hull_meV_per_atom": 157, "magnetic_order": "ferrimagnetic"}, "notes_on_the_results": {"notes": ["With 2% less and more volume (steps of 0.02 in ln V), and the shape and atoms relaxed, in the same magnetic order, the pressure changes by +4.72 and −4.16 GPa, which is a bulk modulus of 222 GPa. Each 1% of volume changes a by 0.33%, b by 0.33% and c by 0.34%.", "The integral of the spin density's size, which is 0.75 μB per atom, changes by −15.83% when squeezed and by +16.95% when stretched, so d ln m/d ln V is 8.20. The net moment changes by −0.039 and −0.005 μB per formula unit."]}, "run_times": {"this_property": ["r²SCAN relaxation in a fixed cell, 6 runs (8 atoms, 768 k-points, spin-polarised): from 14 s (2 steps) to 53 s (4 steps) on 16 vCPUs, summing to 2.9 min."]}}